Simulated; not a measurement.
{"formula": "Ti6Co2Rh", "space_group": "Immm", "property": "orbital make-up of the electronic states", "method": {"name": "r²SCAN, with Löwdin's projections of the states", "program": "our DFT code", "known_error": "In our tests on 61 crystals, our DFT code and VASP agreed within 0.05 eV on a centre and 1 point on a share nine times in ten, but another choice of orbitals often changes a share by 10 to 60% of itself, and typically moves a centre by 0.1 eV, or by 0.3 for an early metal's d and 0.7 for a metal's p."}, "notes": ["Our DFT code projects the states on free atoms' orbitals, made orthogonal by Löwdin's method, and our own script averages over energy, so counts and shares are approximate.", "A shell's centre is the mean energy of the middle 80% of its filled states, over all its element's atoms, and its marks are the means around their 10% and 90% points. Its count includes its share of the bonds, so a formally empty shell has one too.", "Energies are from the Fermi level, and states are counted down to −12 eV, or −17 for Ti 3d. A shell may have gaps between its marks, so its centre is a mean and needn't be a level. Weight in a distant band can pull a mark far out, and the centre too.", "Densities of states are of both spins, and are converged to about 5%, except beside narrow peaks and in dips. Those at the Fermi level are averaged over about 0.1 eV, so beside a steep edge they take in its tail.", "The rest of the states lies in shells that aren't named, such as most elements' outer s, or in no orbital, as between the atoms. Most metals' empty p shells aren't projected on, so their neighbours' counts and shares take in part of that weight.", "The remaining notes are on the crystal's structure and ground state.", "r²SCAN puts the magnetic metals Cr, Fe and Co too low in energy beside many of their compounds, so one that has been made can seem unstable, most of all where that element is among its competing phases."], "caution": "The crystal's structure or ground state is in some doubt; see the notes after the results.", "values": {"filled_shells": {"Ti 3d": {"electrons_per_atom": 2.9, "centre_eV": -1.74, "lower_mark_eV": -3.7, "upper_mark_eV": -0.3}, "Co 3d": {"electrons_per_atom": 7.9, "centre_eV": -2.28, "lower_mark_eV": -3.4, "upper_mark_eV": -1.0}, "Rh 4d": {"electrons_per_atom": 8.3, "centre_eV": -3.42, "lower_mark_eV": -4.2, "upper_mark_eV": -2.0}}, "states_at_the_fermi_level_per_eV_per_atom": 0.88, "mean_states_per_eV_per_atom_in_ranges_from_the_fermi_level": {"−1.5 to 0 eV": 1.06, "−0.3 to 0 eV": 0.99, "0 to 0.3 eV": 0.75, "0 to 1.5 eV": 1.36}, "shares_at_the_fermi_level_percent": {"Ti 3d": 72, "Co 3d": 12, "Rh 4d": 2, "the rest": 14}, "states_at_the_fermi_level_per_eV_per_atom_of_its_element": {"Ti 3d": 0.95, "Co 3d": 0.47, "Rh 4d": 0.17}}, "structure": {"cell": {"a": 8.063, "b": 8.152, "c": 8.261}, "sites": [["Ti", "8l", 0, 0.1753, 0.2158], ["Ti", "8m", 0.318, 0, 0.287], ["Ti", "8n", 0.2992, 0.2405, 0], ["Co", "4e", 0.1479, 0, 0], ["Co", "4g", 0, 0.3538, 0], ["Rh", "2b", 0, 0.5, 0.5], ["Rh", "2c", 0.5, 0.5, 0]], "relaxed_in": "r²SCAN", "starting_structure": "a calculated one from the Alexandria database"}, "ground_state": {"method": "r²SCAN", "program": "our DFT code", "energy_above_hull_meV_per_atom": 94, "magnetic_order": "ferromagnetic", "kind_of_order_is_decided_in_this_method": false}, "notes_on_the_results": {"notes": ["Within 1.5 eV of the Fermi level the density of states, per eV and atom and averaged over about 0.1 eV, is highest (1.86) at +1.30 eV. Within 1.5 eV of the Fermi level it is lowest (0.72) at +0.20 eV.", "The remaining notes are on the crystal's structure and ground state.", "The magnetic order is undecided, since the lowest states are too close to rank with confidence. DFT often gives a metal weak moments that the real one lacks, so this one's may not be real."]}, "run_times": {"this_property": ["Our DFT code, r²SCAN single point with density of states (18 atoms, 6×6×6 k-mesh, 12×12×12 k-mesh for the density of states, spin-polarised): 6.6 min on 16 vCPUs (Intel Xeon)."]}}